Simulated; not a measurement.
{"formula": "Rb2LaCeSe4", "space_group": "P2/m", "property": "band gap", "method": {"name": "HSE06, without phonons or spin–orbit coupling", "program": "dft", "known_error": "We have no test on such magnets, and in our tests on 44 magnetic insulators of 3d metals HSE06 missed the measured gap by 0.7 eV on average."}, "notes": ["Whether the gap is direct is judged in the zone of the magnetic cell, which is twice as large as the crystal's primitive cell and folds its bands.", "The remaining notes are on the crystal's structure and ground state.", "r²SCAN leaves the 4f electron of trivalent Ce at the Fermi level, which can make an insulator a metal. A partly filled 4f shell has several states in r²SCAN, and a calculation can end in one that is up to 0.1 eV per atom above the lowest.", "r²SCAN+rVV10 can choose the wrong magnetic order, or give one to a crystal that really has none."], "caution": "The crystal's structure or ground state is in some doubt; see the notes after the results.", "values": {"band_gap_eV": 3.01, "gap_type": "direct", "least_direct_gap_eV": 3.01}, "structure": {"cell": {"a": 7.651, "b": 4.417, "c": 8.28, "beta": 107.94}, "sites": [["Rb", "1a", 0, 0, 0], ["Rb", "1e", 0.5, 0.5, 0], ["La", "1f", 0, 0.5, 0.5], ["Ce", "1g", 0.5, 0, 0.5], ["Se", "2m", 0.2371, 0, 0.7045], ["Se", "2n", 0.2678, 0.5, 0.2966]], "relaxed_in": "r²SCAN+rVV10", "starting_structure": "a calculated one from the Alexandria database"}, "ground_state": {"method": "r²SCAN+rVV10", "program": "dft", "energy_above_hull_meV_per_atom": 0, "band_gap_eV": 1.05, "magnetic_order": "antiferromagnetic", "kind_of_order_is_decided_in_this_method": false}, "notes_on_the_results": {"notes": ["The remaining notes are on the crystal's structure and ground state.", "The magnetic order is undecided, since the lowest states are too close to rank with confidence.", "The gap depends on the order: in r²SCAN+rVV10 and on the same k-points, another state, with a net moment of 1.0 μB per formula unit, has a gap that is 0.08 eV narrower."]}, "run_times": {"this_property": ["HSE06 single point with band energies (16 atoms, 16 k-points, bands at 8 k-points, spin-polarised): 12 min on 16 vCPUs (AMD EPYC)."]}}